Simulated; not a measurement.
{"subject": "A step of wet etching: the Si–O bond of Si(OSiH₃)₂(OH)–OH, attacked in water by two HF, with 3 further water molecules", "context": "The cluster is a free molecule that stands for one site of SiO₂, with no lattice to hold it. The etchant is met in concentrated HF. Clusters and etchants are crossed systematically, so this needn't be a workable etch, and one step's rate isn't a film's etch rate.", "cluster_smiles": "O[Si:1](O[SiH3])(O[SiH3])[OH:2]", "etchant_smiles": "[FH:3].F", "numbered_atoms": "1 is the centre, 2 leaves it, and 3 or an atom like it attacks. Protons on N, O, S and halogens are free to move, so the names are of the starting forms.", "total_charge": 0, "method": {"search": "A learned potential (OrbMol-v2), with a correction for the solvent that we fitted to DFT, searched at random for the complexes, intermediates and saddles, with protons passing directly or by way of the other molecules. It kept only paths on which the named etchant breaks the named bond, though a water may bind the centre too, and which leave the cluster's other bonds whole. So an attack by another of the molecules, on another bond or on a capping group may be faster. Most of that search ran on a quicker network that we taught to copy the potential, which then refined the lowest. All structures are closed shells, so no path by way of radicals, or of the solid's own electrons and holes, was searched.", "structures_and_vibrations": "B3LYP-D4 in PySCF, in a C-PCM continuum of water with SMD's radii (but at least 2 Å for metals), then converged the lowest candidates, followed each saddle downhill to both its ends by relaxations in short steps, and gave the vibrations, by differences of its forces. Its basis is def2-SVP on H to F, and def2-TZVP on heavier atoms without the main groups' f functions, with diffuse functions on N, chalcogens and halogens. Every structure, vibration and energy here is from DFT or beyond. ", "energies": "Final energies are single points by PySCF, in the def2-TZVPD basis with density fitting, in SMD's continuum of water at 25 °C, with SMD18's radii for Br and I and at least 2 Å for each metal. Elements past Kr have def2's scalar-relativistic core potentials, and there is no other relativity, no spin–orbit coupling and no counterpoise correction. The second continuum is C-PCM, with 1.2 times the van der Waals radii (1.32 Å for H, and at least 2.4 Å for metals) and no surface tensions. The values in a vacuum are on the same structures. There most ions with two or more negative charges don't bind their last electrons, which only the basis holds in. CCSD(T) is a composite estimate of its basis limit in a vacuum, with ωB97M-V's solvation energy added: Hartree–Fock in quadruple zeta, MP2's correlation extrapolated from triple and quadruple zeta (both by PySCF), and Psi4's DLPNO-CCSD(T) less its local MP2 in triple zeta, with its normal cut-offs, but for a tight one on pairs and looser ones on triples. The bases are jun-cc-pV(n+d)Z for H, B to F and Al to Cl, cc-pwCVnZ for the d block, and aug-cc-pwCVnZ less its highest diffuse shell for the heavier p block, with core potentials from Cu on. The d block's outer cores and the heavier p block's d shells are correlated, and other cores are frozen. On 14 small reactions of ours, the local approximation was 0.014 eV (0.6% of their mean size) from canonical CCSD(T) on average, and at most 0.04 eV (3%), and bound every complex a little too weakly.", "charges_and_bond_orders": "Charges, Wiberg's bond orders (both in intrinsic atomic orbitals) and frontier levels are ωB97M-V's in SMD. Atoms are numbered by their lines in that point's own structure, and angles are in degrees.", "free_energies": "A free energy adds to each method's energy the zero-point and thermal terms of a rigid rotor and harmonic oscillator, with Grimme's free-rotor entropy for soft modes, at 1 mol/L. Each state is the lowest arrangement that was found for it, with no symmetry number or entropy of conformers, so values are for one bond. Changes of conformer and of hydrogen bonds, the moves of protons away from an intermediate's centre or within the reactants' and products' complexes, and a metal's uptake of water are all taken to be fast.", "barriers_and_rates": "The barrier is the largest rise in free energy along the path, from the separate reactants, their complex, or any intermediate that is reached before that rise's top. B3LYP-D4, with estimated thermal terms, judges which minima off the path are so reached. But where such a minimum seemed deep enough to raise the barrier, and its way in lay within about 30 kJ/mol of that top, ωB97M-V at 25 °C settles it for all methods. Every method's barrier is along the path that is lowest by ωB97M-V, which needn't be its own lowest. Rates are Eyring's, with no tunnelling or recrossing. The continuum is that of pure water at 25 °C at every temperature, which is a rough stand-in for a hot or concentrated bath, and its own entropy is counted in the energy. Bringing molecules together costs a gas's entropy here, so a barrier from the separate reactants probably grows too fast with temperature, by roughly 15 kJ/mol in 100 K, and these rates give no reliable activation energy."}, "known_errors": "These calculations missed their check against measurements, in every method. On 31 measured rates of molecules in water, ωB97M-V's barriers are 13 kJ/mol (17%) off on average, which is over a hundredfold in rate. It orders 49 of 53 clearly different pairs of molecules' rates rightly, but its differences are about as far off as the measured ones are large. Against 19 etch rates of Si, Ge and their compounds, each taken as one site's barrier, it's 27 kJ/mol (30%) off, and orders only 16 of 21 clear pairs rightly, so it doesn't predict selectivities. Its 22 activation energies are 30 kJ/mol (51%) too low on average. No molecule tested an oxidation, fluoride's attack on Si, or any bond of Si or Ge but Si–O, and nothing tested HfO₂, ZrO₂, a low-k film or any III–V compound but AlN. For Si–O bonds, ωB97M-V's barriers are 13 kJ/mol (19%) too high on average for four methylsiloxanes with H₃O⁺ and OH⁻, but 30 (30%) too low against six etch rates of silica. In our own tests, three new searches in place of the one, with an earlier and less thorough way of following them up, moved 102 barriers by 4 kJ/mol (6%) on average, 13 of them by over 10, and by at most 26. Converging and vibrating the structures again in a triple-zeta basis on every atom moved 21 smaller cases' barriers by 1.2 kJ/mol (1.4%) on average, and by at most 4. The forces leave out the grid's response. Adding it, on a finer grid, moved 34 structures' free energies by 0.3 kJ/mol on average (0.4% of a typical barrier), and by at most 3.", "separate_reactants": {"about": "The zero of every level is the cluster alone at 1 mol/L, and the etchant together with its waters at 1 mol/L, each in the continuum. That leaves out the coming together of HF and HF from a dilute bath, whose free energy is +4 kJ/mol by ωB97M-V at 1 mol/L, from three waters round each.", "cluster": {"centre": "Si2", "centre's_charge": 1.96, "centre's_neighbours": [{"atoms": "Si2–O3", "group": "OH, which leaves", "length_ang": 1.636, "bond_order": 0.75, "charge": -0.91, "hydrogen_bonds_accepted": 0}, {"atoms": "Si2–O1", "group": "OH", "length_ang": 1.633, "bond_order": 0.76, "charge": -0.91, "hydrogen_bonds_accepted": 0, "angle_from_the_leaving_atom": 113}, {"atoms": "Si2–O4", "group": "O(Si)", "length_ang": 1.619, "bond_order": 0.72, "charge": -1.02, "hydrogen_bonds_accepted": 0, "angle_from_the_leaving_atom": 106}, {"atoms": "Si2–O6", "group": "O(Si)", "length_ang": 1.619, "bond_order": 0.73, "charge": -1.02, "hydrogen_bonds_accepted": 0, "angle_from_the_leaving_atom": 112}], "highest_filled_eV": -11.099, "lowest_empty_eV": 0.637, "imaginary_modes_counted_as_real_per_cm": ["16i"]}, "etchant_with_its_waters": {"molecules": "2 HF + 3 H₂O", "highest_filled_eV": -11.835}}, "mechanism": "associative: the centre takes a new group, and the bond breaks afterwards", "lowest_path_found": [{"point": "the reactants' complex", "molecules": "Si₃H₈O₄ + F⁻ + HF + H₃O⁺ + 2 H₂O", "free_energy_at_25_C_kJ_per_mol": {"ωB97M-V": 30.2, "PBE0-D3(BJ)": 22.6, "r²SCAN-D4": 18.2, "LC-ωPBE-D3(BJ)": 27.8}, "energy_without_thermal_terms_by_ωB97M-V_kJ_per_mol": -36.4, "centre": "Si2", "centre's_charge": 1.94, "centre's_neighbours": [{"atoms": "Si2–O7", "group": "OH, which leaves", "length_ang": 1.641, "bond_order": 0.73, "charge": -0.9, "hydrogen_bonds_accepted": 1}, {"atoms": "Si2–O1", "group": "OH", "length_ang": 1.623, "bond_order": 0.79, "charge": -0.93, "hydrogen_bonds_accepted": 0, "angle_from_the_leaving_atom": 112}, {"atoms": "Si2–O3", "group": "O(Si)", "length_ang": 1.622, "bond_order": 0.73, "charge": -1.02, "hydrogen_bonds_accepted": 0, "angle_from_the_leaving_atom": 111}, {"atoms": "Si2–O5", "group": "O(Si)", "length_ang": 1.619, "bond_order": 0.72, "charge": -1.02, "hydrogen_bonds_accepted": 0, "angle_from_the_leaving_atom": 106}]}, {"point": "saddle 1", "what": "Between the two ends of its descents, Si2–F8 forms and H21 moves from F8 to F9.", "unstable_mode_per_cm": "132i", "that_mode_mostly_changes": ["Si2–F8"], "free_energy_at_25_C_kJ_per_mol": {"ωB97M-V": 60.4, "PBE0-D3(BJ)": 65.2, "r²SCAN-D4": 54.9, "LC-ωPBE-D3(BJ)": 66.1, "ωB97M-V in C-PCM": 69.9}, "energy_without_thermal_terms_by_ωB97M-V_kJ_per_mol": -18.7, "centre": "Si2", "centre's_charge": 1.9, "centre's_neighbours": [{"atoms": "Si2–O7", "group": "OH, which leaves", "length_ang": 1.646, "bond_order": 0.75, "charge": -0.9, "hydrogen_bonds_accepted": 0}, {"atoms": "Si2–O1", "group": "OH", "length_ang": 1.672, "bond_order": 0.68, "charge": -0.86, "hydrogen_bonds_accepted": 1, "angle_from_the_leaving_atom": 119}, {"atoms": "Si2–O3", "group": "O(Si)", "length_ang": 1.684, "bond_order": 0.62, "charge": -1.01, "hydrogen_bonds_accepted": 1, "angle_from_the_leaving_atom": 96}, {"atoms": "Si2–O5", "group": "O(Si)", "length_ang": 1.633, "bond_order": 0.71, "charge": -1.01, "hydrogen_bonds_accepted": 0, "angle_from_the_leaving_atom": 120}, {"atoms": "Si2–F8", "group": "F", "length_ang": 2.136, "bond_order": 0.24, "charge": -0.61, "hydrogen_bonds_accepted": 1, "angle_from_the_leaving_atom": 83}], "other_changing_bonds": [{"atoms": "F8–H21", "length_ang": 1.32, "bond_order": 0.27}, {"atoms": "F9–H21", "length_ang": 1.022, "bond_order": 0.54}]}, {"point": "intermediate 1", "what": "an adduct", "molecules": "Si₃H₈O₄F⁻ + HF + H₃O⁺ + 2 H₂O", "free_energy_at_25_C_kJ_per_mol": {"ωB97M-V": 47.0, "PBE0-D3(BJ)": 46.7, "r²SCAN-D4": 36.6, "LC-ωPBE-D3(BJ)": 48.7, "ωB97M-V in C-PCM": 53.0}, "energy_without_thermal_terms_by_ωB97M-V_kJ_per_mol": -34.5, "centre": "Si2", "centre's_charge": 1.91, "centre's_neighbours": [{"atoms": "Si2–O7", "group": "OH, which leaves", "length_ang": 1.684, "bond_order": 0.68, "charge": -0.88, "hydrogen_bonds_accepted": 1}, {"atoms": "Si2–O1", "group": "OH", "length_ang": 1.686, "bond_order": 0.67, "charge": -0.86, "hydrogen_bonds_accepted": 1, "angle_from_the_leaving_atom": 120}, {"atoms": "Si2–O3", "group": "O(Si)", "length_ang": 1.667, "bond_order": 0.66, "charge": -1.01, "hydrogen_bonds_accepted": 0, "angle_from_the_leaving_atom": 120}, {"atoms": "Si2–O5", "group": "O(Si)", "length_ang": 1.769, "bond_order": 0.51, "charge": -0.98, "hydrogen_bonds_accepted": 1, "angle_from_the_leaving_atom": 90}, {"atoms": "Si2–F8", "group": "F", "length_ang": 1.74, "bond_order": 0.48, "charge": -0.64, "hydrogen_bonds_accepted": 0, "angle_from_the_leaving_atom": 90}]}, {"point": "saddle 2", "what": "Between the two ends of its descents, H27 moves from O12 to O7.", "unstable_mode_per_cm": "547i", "that_mode_mostly_changes": ["O7–H27", "O12–H27"], "free_energy_at_25_C_kJ_per_mol": {"ωB97M-V": 46.1, "PBE0-D3(BJ)": 49.4, "r²SCAN-D4": 39.1, "LC-ωPBE-D3(BJ)": 50.1, "ωB97M-V in C-PCM": 51.6}, "energy_without_thermal_terms_by_ωB97M-V_kJ_per_mol": -26.6, "note": "By ωB97M-V, with the thermal terms, it lies under a neighbouring minimum, and so is no barrier from that side.", "centre": "Si2", "centre's_charge": 1.92, "centre's_neighbours": [{"atoms": "Si2–O7", "group": "OH, which leaves", "length_ang": 1.804, "bond_order": 0.49, "charge": -0.79, "hydrogen_bonds_accepted": 1}, {"atoms": "Si2–O1", "group": "OH", "length_ang": 1.697, "bond_order": 0.64, "charge": -0.83, "hydrogen_bonds_accepted": 1, "angle_from_the_leaving_atom": 87}, {"atoms": "Si2–O3", "group": "O(Si)", "length_ang": 1.673, "bond_order": 0.67, "charge": -1.0, "hydrogen_bonds_accepted": 1, "angle_from_the_leaving_atom": 92}, {"atoms": "Si2–O5", "group": "O(Si)", "length_ang": 1.653, "bond_order": 0.7, "charge": -1.02, "hydrogen_bonds_accepted": 0, "angle_from_the_leaving_atom": 90}, {"atoms": "Si2–F8", "group": "F", "length_ang": 1.717, "bond_order": 0.49, "charge": -0.62, "hydrogen_bonds_accepted": 0, "angle_from_the_leaving_atom": 175}], "other_changing_bonds": [{"atoms": "O7–H27", "length_ang": 1.226, "bond_order": 0.4}, {"atoms": "O12–H27", "length_ang": 1.192, "bond_order": 0.43}]}, {"point": "intermediate 2", "what": "an adduct", "molecules": "Si₃H₉O₄F + HF + 3 H₂O", "free_energy_at_25_C_kJ_per_mol": {"ωB97M-V": 26.9, "PBE0-D3(BJ)": 33.2, "r²SCAN-D4": 25.3, "LC-ωPBE-D3(BJ)": 33.6, "ωB97M-V in C-PCM": 29.4}, "energy_without_thermal_terms_by_ωB97M-V_kJ_per_mol": -51.4, "centre": "Si2", "centre's_charge": 1.92, "centre's_neighbours": [{"atoms": "Si2–O7", "group": "OH₂, which leaves", "length_ang": 1.856, "bond_order": 0.42, "charge": -0.71, "hydrogen_bonds_accepted": 0}, {"atoms": "Si2–O1", "group": "OH", "length_ang": 1.677, "bond_order": 0.68, "charge": -0.86, "hydrogen_bonds_accepted": 1, "angle_from_the_leaving_atom": 88}, {"atoms": "Si2–O3", "group": "O(Si)", "length_ang": 1.651, "bond_order": 0.69, "charge": -1.02, "hydrogen_bonds_accepted": 0, "angle_from_the_leaving_atom": 87}, {"atoms": "Si2–O5", "group": "O(Si)", "length_ang": 1.651, "bond_order": 0.69, "charge": -1.02, "hydrogen_bonds_accepted": 0, "angle_from_the_leaving_atom": 87}, {"atoms": "Si2–F8", "group": "F", "length_ang": 1.719, "bond_order": 0.49, "charge": -0.63, "hydrogen_bonds_accepted": 0, "angle_from_the_leaving_atom": 180}]}, {"point": "saddle 3", "what": "Between the two ends of its descents, Si2–O7 breaks.", "unstable_mode_per_cm": "149i", "that_mode_mostly_changes": ["Si2–O7"], "free_energy_at_25_C_kJ_per_mol": {"ωB97M-V": 33.6, "PBE0-D3(BJ)": 42.8, "r²SCAN-D4": 35.9, "LC-ωPBE-D3(BJ)": 43.0, "ωB97M-V in C-PCM": 34.3}, "energy_without_thermal_terms_by_ωB97M-V_kJ_per_mol": -37.4, "centre": "Si2", "centre's_charge": 1.96, "centre's_neighbours": [{"atoms": "Si2–O7", "group": "OH₂, which leaves", "length_ang": 2.296, "bond_order": 0.2, "charge": -0.74, "hydrogen_bonds_accepted": 0}, {"atoms": "Si2–O1", "group": "OH", "length_ang": 1.652, "bond_order": 0.72, "charge": -0.87, "hydrogen_bonds_accepted": 1, "angle_from_the_leaving_atom": 81}, {"atoms": "Si2–O3", "group": "O(Si)", "length_ang": 1.621, "bond_order": 0.73, "charge": -1.01, "hydrogen_bonds_accepted": 0, "angle_from_the_leaving_atom": 82}, {"atoms": "Si2–O5", "group": "O(Si)", "length_ang": 1.621, "bond_order": 0.73, "charge": -1.01, "hydrogen_bonds_accepted": 0, "angle_from_the_leaving_atom": 82}, {"atoms": "Si2–F8", "group": "F", "length_ang": 1.649, "bond_order": 0.57, "charge": -0.62, "hydrogen_bonds_accepted": 0, "angle_from_the_leaving_atom": 178}], "other_imaginary_modes_counted_as_real_per_cm": ["12i"]}, {"point": "the products' complex", "molecules": "Si₃H₇O₃F + HF + 4 H₂O", "free_energy_at_25_C_kJ_per_mol": {"ωB97M-V": 6.8, "PBE0-D3(BJ)": 6.4, "r²SCAN-D4": 1.8, "LC-ωPBE-D3(BJ)": 9.9, "ωB97M-V in C-PCM": 9.2}, "energy_without_thermal_terms_by_ωB97M-V_kJ_per_mol": -57.8, "centre": "Si2", "centre's_charge": 2.0, "centre's_neighbours": [{"atoms": "Si2–O7", "group": "OH₂, which leaves", "length_ang": 3.671, "bond_order": 0, "charge": -0.77, "hydrogen_bonds_accepted": 1}, {"atoms": "Si2–O1", "group": "OH", "length_ang": 1.615, "bond_order": 0.79, "charge": -0.92, "hydrogen_bonds_accepted": 1}, {"atoms": "Si2–O3", "group": "O(Si)", "length_ang": 1.621, "bond_order": 0.73, "charge": -1.01, "hydrogen_bonds_accepted": 1}, {"atoms": "Si2–O5", "group": "O(Si)", "length_ang": 1.596, "bond_order": 0.77, "charge": -1.01, "hydrogen_bonds_accepted": 0}, {"atoms": "Si2–F8", "group": "F", "length_ang": 1.61, "bond_order": 0.63, "charge": -0.58, "hydrogen_bonds_accepted": 0}]}], "barrier": {"at_25_C_kJ_per_mol": {"ωB97M-V": 60.4, "PBE0-D3(BJ)": 65.2, "r²SCAN-D4": 54.9, "LC-ωPBE-D3(BJ)": 66.1, "ωB97M-V in C-PCM": 69.9}, "range_over_the_methods_kJ_per_mol": 15.0, "that_range_as_percent_of_ωB97M-V's_barrier": 25, "by_ωB97M-V_it_runs": "from the separate reactants to saddle 1", "its_parts_by_ωB97M-V_kJ_per_mol": {"energy_in_a_vacuum": -20.1, "the_continuum": 1.4, "zero_point_energy": 16.7, "thermal_enthalpy": -4.3, "minus_T_times_entropy": 66.7}, "the_same_rise_by_the_structures'_B3LYP-D4_kJ_per_mol": 66.8}, "rates": [{"celsius": 25, "barrier_by_ωB97M-V_kJ_per_mol": 60.4, "log10_of_the_rate_per_second_with_1_mol_per_L_of_etchant_with_its_parts_together": {"ωB97M-V": 2.2, "PBE0-D3(BJ)": 1.4, "r²SCAN-D4": 3.2, "LC-ωPBE-D3(BJ)": 1.2, "ωB97M-V in C-PCM": 0.5}}, {"celsius": 80, "barrier_by_ωB97M-V_kJ_per_mol": 72.5, "log10_of_the_rate_per_second_with_1_mol_per_L_of_etchant_with_its_parts_together": {"ωB97M-V": 2.1, "PBE0-D3(BJ)": 1.4, "r²SCAN-D4": 3.0, "LC-ωPBE-D3(BJ)": 1.3, "ωB97M-V in C-PCM": 0.7}}], "net_reaction": {"about": "That bond's reaction with the neutral reagent, between separate molecules in the continuum with no explicit water, each at 1 mol/L but for water, which is pure. Against eight measured equilibria, ωB97M-V's net reactions are 28 kJ/mol (109%) too favourable for the four in which HF replaces a borate's OH, and 6 (47%) off on average for the rest. Against the NBS tables (Wagman et al., J. Phys. Chem. Ref. Data 11, Suppl. 2, 1982), ωB97M-V in SMD hydrates a lone HF 14 kJ/mol (43%) too weakly, and a water 4 kJ/mol (16%) too strongly, which by itself makes the side with HF too high.", "smiles": "F + O[Si](O)(O[SiH3])O[SiH3] >> O + O[Si](F)(O[SiH3])O[SiH3]", "free_energy_at_25_C_kJ_per_mol": {"ωB97M-V": -30.9, "PBE0-D3(BJ)": -29.8, "r²SCAN-D4": -32.9, "LC-ωPBE-D3(BJ)": -29.9, "CCSD(T)": -32.2, "ωB97M-V in C-PCM": -28.4}, "energy_without_thermal_terms_by_ωB97M-V_kJ_per_mol": -40.3}, "other_saddles_or_held_points": {"about": "These are the structures' own B3LYP-D4 energies, with no thermal terms, above the reactants' complex. None is on the paths above.", "list": [{"between": ["the reactants' complex", "intermediate 2"], "is_a_saddle": true, "energy_kJ_per_mol": 49.9, "changing_bonds_ang": ["Si–F 2.18", "O–H 1.46", "F–H 1.29", "F–H 1.00", "O–H 1.50", "O–H 1.04", "O–H 1.09"]}, {"between": ["the reactants' complex", "an adduct"], "is_a_saddle": true, "energy_kJ_per_mol": 65.0, "changing_bonds_ang": ["O–H 1.55", "Si–F 2.09", "F–H 1.33", "F–H 1.41", "F–H 1.23", "O–H 1.04", "O–H 1.07", "O–H 1.13", "O–H 1.02"]}]}, "starts_in_the_search": 8862, "series": ["Si–OH, with OH or OSiH₃ on the centre, in which what changes is the number of OSiH₃ groups on the centre", "Si(OSiH₃)₂(OH)–OH with each etchant"], "structures_ang": {"the separate cluster": ["O -2.441 0.734 0.450", "Si -0.810 0.674 0.385", "O -0.113 2.071 0.872", "O -0.294 0.429 -1.129", "Si 0.935 0.482 -2.228", "O -0.396 -0.566 1.340", "Si 0.429 -1.984 1.510", "H -2.897 1.464 0.005", "H -0.295 2.407 1.763", "H 0.892 1.777 -2.947", "H 2.237 0.339 -1.533", "H 0.745 -0.633 -3.183", "H 1.373 -1.848 2.644", "H 1.174 -2.278 0.263", "H -0.540 -3.069 1.789"], "the reactants' complex": ["O 0.222 -1.576 -1.188", "Si -0.361 -0.062 -1.152", "O -1.239 0.125 -2.504", "Si -1.530 1.021 -3.855", "O 0.824 1.041 -1.122", "Si 1.542 2.464 -0.729", "O -1.276 0.211 0.183", "F 1.347 -2.339 1.045", "F -2.649 -1.849 1.147", "O -0.885 -3.172 2.076", "O -0.004 0.987 2.467", "O 2.112 -0.376 2.148", "H 0.681 -1.908 -0.373", "H -0.672 2.231 -3.850", "H -2.957 1.417 -3.866", "H -1.230 0.199 -5.051", "H 0.566 3.363 -0.067", "H 2.670 2.191 0.194", "H 2.051 3.098 -1.966", "H 2.741 0.100 1.578", "H -0.530 0.801 1.649", "H -0.841 -3.069 3.040", "H -1.864 -0.515 0.503", "H -1.887 -2.423 1.566", "H 1.285 0.235 2.283", "H 0.110 1.950 2.498", "H -0.005 -2.861 1.721", "H 1.780 -1.284 1.626"], "saddle 1": ["O -0.679 -0.803 -0.836", "Si 0.504 0.303 -0.418", "O -0.509 1.648 -0.398", "Si -0.695 2.912 -1.442", "O 1.533 0.750 -1.604", "Si 2.839 0.175 -2.432", "O 0.972 0.413 1.156", "F 1.702 -1.465 -0.375", "F 1.142 -3.184 1.114", "O -2.466 -1.093 1.068", "O -2.417 1.407 1.620", "O -1.011 -2.466 2.645", "H -0.342 -1.691 -1.034", "H -1.863 3.692 -0.970", "H 0.506 3.782 -1.445", "H -0.950 2.429 -2.821", "H 2.508 -1.070 -3.163", "H 3.994 -0.049 -1.532", "H 3.194 1.227 -3.415", "H 1.582 -0.277 1.455", "H 1.401 -2.445 0.457", "H -0.218 -2.728 2.126", "H -1.872 -1.032 0.253", "H -2.525 -0.119 1.400", "H -1.710 1.625 0.967", "H -2.041 1.623 2.488", "H -0.670 -1.930 3.379", "H -1.908 -1.635 1.754"], "intermediate 1": ["O -1.071 1.202 0.170", "Si -0.039 0.285 1.138", "O 1.453 0.891 1.566", "Si 2.063 1.827 2.773", "O 0.669 -0.425 -0.319", "Si 2.192 -0.127 -0.897", "O -0.523 -1.240 1.662", "F -0.757 0.995 2.555", "F -1.869 -0.329 -3.381", "O -2.177 -2.806 0.154", "O -0.958 1.616 -2.405", "O -0.733 -1.958 -1.757", "H -1.675 1.779 0.659", "H 1.420 3.164 2.798", "H 1.897 1.179 4.097", "H 3.510 1.995 2.497", "H 2.443 1.317 -1.114", "H 2.251 -0.813 -2.214", "H 3.251 -0.698 -0.033", "H -0.146 -1.316 -1.180", "H -1.479 2.411 -2.603", "H -2.062 -3.747 0.360", "H -0.953 -1.208 2.530", "H -1.475 0.594 -2.954", "H -1.235 -1.386 -2.414", "H -0.994 1.488 -1.405", "H -1.609 -2.316 0.803", "H -1.394 -2.376 -1.087"], "saddle 2": ["O 1.876 0.554 0.219", "Si 0.271 1.075 0.032", "O -0.960 0.000 0.395", "Si -1.740 -0.254 1.843", "O -0.141 2.583 -0.503", "Si -0.508 4.025 0.210", "O 0.370 0.501 -1.675", "F 0.338 1.598 1.666", "F 2.463 -1.174 1.842", "O 2.047 -3.023 -0.250", "O -1.981 -1.887 -1.481", "O 0.584 -1.860 -2.139", "H -0.362 -2.129 -1.967", "H -2.418 0.974 2.315", "H -2.759 -1.293 1.563", "H -0.809 -0.758 2.878", "H -0.873 4.961 -0.879", "H -1.657 3.884 1.137", "H 0.658 4.567 0.948", "H 2.236 -0.422 1.225", "H 1.620 -3.830 0.077", "H -2.390 -2.595 -0.959", "H 2.183 -2.468 0.544", "H -0.294 0.873 -2.276", "H -1.725 -1.200 -0.827", "H 2.319 0.283 -0.600", "H 0.518 -0.690 -1.922", "H 1.134 -2.292 -1.417"], "intermediate 2": ["O 0.914 0.599 -0.775", "Si -0.343 0.867 0.302", "O -0.034 0.838 1.924", "Si 0.352 1.962 3.066", "O -1.889 0.958 -0.273", "Si -2.893 2.172 -0.757", "O -0.583 -0.970 0.402", "F -0.120 2.569 0.206", "F 1.164 -2.951 -2.714", "O 2.404 -1.567 -1.157", "O 1.423 -2.404 1.308", "O -1.325 -2.206 -1.784", "H 1.337 1.410 -1.097", "H 1.632 2.638 2.743", "H 0.497 1.237 4.351", "H -0.722 2.977 3.199", "H -3.148 3.126 0.349", "H -2.327 2.903 -1.918", "H -4.171 1.539 -1.159", "H -0.878 -1.436 -0.444", "H 0.163 -1.511 0.809", "H 1.717 -2.376 -2.087", "H 1.890 -0.716 -1.042", "H 3.297 -1.322 -1.449", "H 2.018 -2.218 0.549", "H 1.867 -2.025 2.083", "H -0.498 -2.499 -2.224", "H -1.744 -1.595 -2.411"], "saddle 3": ["O 0.793 1.456 -0.712", "Si -0.068 1.743 0.668", "O 0.609 1.291 2.070", "Si 0.395 0.557 3.530", "O -1.687 1.781 0.580", "Si -3.087 0.937 0.801", "O -0.433 -0.514 0.469", "F 0.203 3.367 0.752", "F 1.945 -1.958 0.724", "O 2.481 -0.632 -1.191", "O -1.111 -1.226 -2.054", "O 1.297 -1.855 -3.336", "H 1.177 2.252 -1.113", "H -0.970 0.836 4.037", "H 1.403 1.109 4.462", "H 0.585 -0.906 3.398", "H -3.321 0.015 -0.334", "H -3.046 0.177 2.071", "H -4.181 1.933 0.857", "H -0.678 -0.777 -0.458", "H 0.351 -1.059 0.683", "H 2.217 -1.409 -0.121", "H 1.890 0.151 -1.057", "H 2.124 -1.086 -1.994", "H -0.298 -1.425 -2.569", "H -1.529 -0.483 -2.515", "H 1.460 -2.807 -3.441", "H 1.480 -1.469 -4.207"], "the products' complex": ["O 1.132 -0.533 -1.440", "Si -0.482 -0.602 -1.422", "O -1.105 0.895 -1.432", "Si -1.149 2.326 -2.283", "O -1.073 -1.420 -0.186", "Si -1.446 -2.494 1.003", "O 1.981 1.899 -0.348", "F -0.974 -1.317 -2.778", "F 1.358 -1.037 2.403", "O 2.454 -2.065 0.187", "O -1.852 1.467 1.356", "O 0.770 1.211 1.959", "H -1.839 1.198 0.419", "H -2.405 2.368 -3.066", "H 0.021 2.395 -3.187", "H -1.120 3.427 -1.298", "H -2.645 -3.254 0.579", "H -0.314 -3.424 1.212", "H -1.743 -1.744 2.242", "H 2.944 1.991 -0.277", "H -0.204 1.296 1.774", "H 2.216 -3.002 0.112", "H 1.660 -1.173 -0.857", "H 2.076 -1.768 1.050", "H 1.834 1.064 -0.842", "H -2.410 0.809 1.799", "H 1.237 1.505 1.128", "H 1.077 -0.017 2.194"]}, "run_times": ["search by a learned potential (OrbMol-v2) plus a model of solvation (28 atoms): 826 s on 32 vCPUs (AMD EPYC).", "convergence of saddles, with the descents to their ends, by B3LYP-D4 in C-PCM water, in PySCF, 5 runs (28 atoms): 650 to 930 s each on 8 vCPUs (AMD EPYC).", "relaxation of the lowest candidates by B3LYP-D4 in C-PCM water, in PySCF, 5 runs (28 atoms): 117 to 663 s each on 8 vCPUs (AMD EPYC).", "vibrations by B3LYP-D4 in C-PCM water, in PySCF, 7 runs (28 atoms): 458 to 720 s each on 32 vCPUs (AMD EPYC).", "def2-TZVPD single points in PySCF, in four functionals in SMD water, and in ωB97M-V also in C-PCM and a vacuum, 10 runs (28 atoms): 498 to 906 s each on 8 vCPUs (AMD EPYC, Intel Xeon).", "search by a learned potential (OrbMol-v2) plus a model of solvation, 3 runs (13 to 15 atoms): 109 to 159 s each on 16 vCPUs (AMD EPYC).", "relaxation of the lowest candidates by B3LYP-D4 in C-PCM water, in PySCF, 5 runs (2 to 15 atoms): 12 to 327 s each on 4 vCPUs (AMD EPYC, Intel Xeon).", "vibrations by B3LYP-D4 in C-PCM water, in PySCF, 2 runs (14 to 15 atoms): 130 to 145 s each on 16 vCPUs (AMD EPYC).", "vibrations by B3LYP-D4 in C-PCM water, in PySCF, 3 runs (2 to 13 atoms): 7 to 175 s each on 4 vCPUs (AMD EPYC).", "search by a learned potential (OrbMol-v2) plus a model of solvation, 2 runs (2 to 3 atoms): 10 to 11 s each on 4 vCPUs (AMD EPYC).", "def2-TZVPD single points in PySCF, in four functionals in SMD water, and in ωB97M-V also in C-PCM and a vacuum, 5 runs (2 to 15 atoms): 11 to 255 s each on 4 vCPUs (AMD EPYC)."]}